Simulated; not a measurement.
{"formula": "KLi2CuI4", "space_group": "I-42m", "property": "relaxed structure and formation energy", "method": {"name": "r²SCAN+rVV10", "program": "our DFT code"}, "notes": ["The values with spin–orbit coupling rest on a further run, with no atom moved. All the others leave it out. In our tests on six compounds, our DFT code and VASP differed by 0.01 eV per atom on average in the coupling's effect on the formation energy.", "The hull is built from a list of measured and predicted phases of these elements, in the same method. Most of those were relaxed by a learned potential and then loosely by DFT, which in a few left the potential's cell as it was.", "In our tests the cohesive energies of 22 transition metals missed by 0.4 eV per atom on average, and a compound carries its elements' errors in proportion.", "The formation energy is relative to bcc K, bcc Li, fcc Cu and solid I₂.", "Our list of phases has no other structure of this formula, so none was compared.", "r²SCAN binds monovalent Cu in halides too weakly against divalent Cu and the metal, by 0.3 to 0.5 eV for each Cu atom in our tests against measurement. So it makes the real CuCl, CuBr and CuI unstable, and halides with less Cu too stable.", "r²SCAN+rVV10 puts Cu's and Ag's filled d levels too high, so such a compound's gap is typically 1 to 2 eV too narrow, and can close."], "values": {"formation_energy_eV_per_atom": -1.102, "energy_above_hull_meV_per_atom": 52, "cohesive_energy_eV_per_atom": 2.87, "band_gap_eV": 3.09, "gap_is_direct": false, "least_direct_gap_eV": 3.16, "density_g_per_cm3": 4.04, "volume_Å3_per_atom": 32.05, "magnetic_order": "none", "formation_energy_with_spin_orbit_eV_per_atom": -1.088, "band_gap_with_spin_orbit_eV": 3.05, "least_direct_gap_with_spin_orbit_eV": 3.05, "dimensions_of_bonding": 3, "is_polar": false, "nearest_neighbours_Å": {"Cu–I": 2.6, "Li–I": 2.84, "K–I": 3.47}, "neighbours": {"K": "8 I (4 at 3.47 and 4 at 3.77 Å) [KI₈ triangular dodecahedron]", "Li": "4 I at 2.84 Å [LiI₄, with angles of 95 and 146°]", "Cu": "4 I at 2.60 Å [CuI₄ tetrahedron, angles 107 to 114°]", "I": "1 Cu at 2.60 Å, 2 Li at 2.84 Å and 2 K at 3.47 and 3.77 Å"}, "lowest_mixture_of_other_formulas": [{"formula": "LiI", "space_group": "Fm-3m", "share_of_atoms": 0.375, "formation_energy_eV_per_atom": -1.365, "structure_is_from": "the Materials Project"}, {"formula": "K2LiI3", "space_group": "Pnma", "share_of_atoms": 0.375, "formation_energy_eV_per_atom": -1.585, "structure_is_from": "Alexandria"}, {"formula": "Cu4I5", "space_group": "I-4", "share_of_atoms": 0.225, "formation_energy_eV_per_atom": -0.215, "structure_is_from": "OQMD"}, {"formula": "Cu", "share_of_atoms": 0.025}], "energy_above_that_mixture_meV_per_atom": 52}, "structure": {"cell": {"a": 7.547, "c": 9.005}, "sites": [["K", "2a", 0, 0, 0], ["Li", "4d", 0, 0.5, 0.25], ["Cu", "2b", 0, 0, 0.5], ["I", "8i", 0.2038, 0.2038, 0.342]], "relaxed_in": "r²SCAN+rVV10", "before_relaxation": {"source": "a calculated one from the Alexandria database", "space_group": "I-42m", "cell": {"a": 7.409, "c": 10.287}, "sites": [["K", "2a", 0, 0, 0], ["Li", "4d", 0, 0.5, 0.25], ["Cu", "2b", 0, 0, 0.5], ["I", "8i", 0.2036, 0.2036, 0.3503]]}}, "notes_on_the_results": {"notes": ["DFT reaches this structure both by itself and after a learned potential has taken the relaxation's first steps. No distortion of lower symmetry was looked for, except any that an order of spins or orbitals brings, so the crystal may be unstable against one.", "Through its 4 I, Li shares corners with 4 Li (Li–I–Li 140°) and 4 Cu. Through its 4 I, Cu shares corners with 8 Li. That count leaves out K.", "No moments survive from a start with parallel spins.", "The band gap is indirect, from the zone-boundary point k = (0, 0, 1) to Γ. The least direct gap lies at Γ. Here k is in the reciprocal axes of the conventional cell."], "on_the_method": {"known_error": "On compounds with a large volume per atom in our tests, it missed measured formation enthalpies by 0.06 eV per atom and volumes by 1.7% on average. Its competing phases and elements may have used any of our builds. Put on one zero, their energies agreed within 0.13 meV per atom in nine of ten, but about one magnetic run in fifty ended in another state."}}, "run_times": {"relaxation_and_ground_state": ["The learned potential PET-MAD, first guess at the structure, which DFT may not use (8 atoms): 12 s on 4 vCPUs (Intel Xeon).", "Our DFT code, r²SCAN+rVV10 single point, 4 runs (8 atoms): from 6 s (3×3×3 k-mesh) to 11 s (45 k-points, spin-polarised) on 4 vCPUs, summing to 37 s.", "Our DFT code, r²SCAN+rVV10 relaxation, 3 runs (8 atoms): from 10 s (3×3×3 k-mesh, 2 steps) to 24 s (45 k-points, 6 steps) on 4 vCPUs (Intel Xeon), summing to 54 s.", "Our DFT code, r²SCAN+rVV10 single point with band energies, 2 runs (8 atoms, 45 k-points): 10 s (bands at 6 k-points) and 12 s (bands at 37 k-points) on 4 vCPUs (Intel Xeon).", "Our DFT code, r²SCAN+rVV10+SOC single point with band energies (8 atoms, 3×3×3 k-mesh, bands at 10 k-points): 7 s on 16 vCPUs (Intel Xeon).", "Together these used 10 vCPU-minutes."]}}